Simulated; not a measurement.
{"title": "A matched pair for the selective deposition of Mo: MoF₆, with no inhibitor, on Mo(110) and on ZnO", "precursor": "MoF₆ [molybdenum hexafluoride]", "co-reactant": "H₂ [hydrogen]", "series": ["Selective deposition: each precursor, with no inhibitor, on two surfaces. The first is bare Mo(110), and the second is hydroxylated wurtzite ZnO(0001), with 5.6 bridging OH per nm²", "Selective deposition: MoF₆ [molybdenum hexafluoride], with no inhibitor, on two surfaces. The first is bare Mo(110), and the second is each member in turn"], "method": "Plane-wave PAW DFT, on periodic slabs. Learned potentials quenched any glass and proposed the poses and paths, and r²SCAN+rVV10 refined the lowest, so it gives the structures, bond lengths and charges. The other functionals' energies are single points on those structures, with hybrids only where the slab has a gap. A lower pose or path may exist, and only a few sorts of first reaction were searched.", "known_errors": "Such calculations failed our test of whether they predict a measured selectivity. A kinetic rule, which we fixed beforehand, turned their energies into a call of growth on one surface, on the other, or with no selectivity. It was right for 22 of 50 published cases (44%), where always saying “no selectivity” is right for 25. Of the 25 selective cases it got 6 and had 3 backwards, and it called 9 of the other 25 selective. Where all the functionals agreed it was right for 19 of 38. On 24 further cases it got 11, as does that same guess. This tests the slabs, the energies and that rule together, and says nothing of any one energy's accuracy. The simpler comparisons of rates that are given here weren't tested themselves, and neither they nor the methods' agreement should be read as a forecast of whether or where a film grows. Each surface is one small, ideal patch, which is taken to stay as it is. A rate is that of the most reactive site that was found, however scarce, so a face with few such sites can seem as reactive as one with many. Steps, grain boundaries, dirt, later reactions, the precursor's decomposition in the gas and the growth of nuclei are left out, so a ratio of first steps' rates isn't a film's selectivity. This method's transition states missed our check against measurements: r²SCAN+rVV10 put 18 of 19, mostly of small molecules on silicon and metals, lower against the gas than experiments do, and was off by 0.38 eV on average (76% of their mean size, or 3.7 decades in a rate at 250 °C), and rev-vdW-DF2 by 0.30 eV (59%). A second check judged r²SCAN+rVV10's mean errors by pass marks that we fixed beforehand. Its measurements are mostly of small molecules, and its desorptions mostly of weakly bound ones, near 200 K. The 55 free-energy barriers to desorption from metals were 22% off, mostly too high, which passes, but is no better than guessing one value for all (rev-vdW-DF2 was 30% off, mostly too low, and misses). Without Au and Ag r²SCAN+rVV10's error is 32%, which would miss. The 31 on bare oxides and graphite were 18% off, which passes (rev-vdW-DF2 was 29% off, and misses). The 20 prefactors of desorption were 1.5 decades off, mostly too high, which only just passes, but is no better than guessing one value for all. The 16 free-energy barriers to a first reaction on metals were 26% off, mostly too low, which misses (rev-vdW-DF2 was 26% off, mostly too low, and misses). The 14 free-energy barriers to a layer's decomposition on metals were 51% off, mostly too high, which misses, and is no better than guessing one value for all (rev-vdW-DF2 was 50% off, and misses). The worst was four times too high, in a perfect layer that left its fragments no free site, and 3 more layers gave no value. The 10 chances that a precursor reacts at a collision were 4.2 decades off, too high in 8, which misses, and is no better than guessing one value for all (rev-vdW-DF2 was 4.0 decades off, too high in 8, and misses). About half of those references are our estimates from the dose that saturates a face, whereas the calculation is for its best site. The 12 chances that H₂ or CH₄ reacts at a collision with a metal were 1.6 decades off, too high in 12, which passes (rev-vdW-DF2 was 1.0 decades off, too high in 10, and passes). The 43 full layers' densities were 27% off, which misses. On metals the outcome was right for 42 of 43 molecules that react on heating, and 18 of 27 that leave whole, which misses. Another 5 of its slowest cases hadn't ended. No rate was checked for a precursor of Mo, Ru or Hf, on a native oxide, or for any precursor on a layer.", "definitions": "Energies are electronic ones, in eV, with no zero-point term. A binding energy, a top and a reaction energy count from the surface and the molecule apart, and are negative where they lie lower. A reaction's top is its highest saddle, or what stands in for one, and its products may lie higher still. Its barrier is that top above the whole molecule's bound state, as it's given. No barrier was searched between that state and the gas or a path's start, so the desorption barrier is taken as the binding's size. A reaction's values are those of the site where its path was followed, and its product may lie lower at another. A table of the fastest reaction's rates takes each method's own fastest at each temperature. A star marks what is bound to the surface, and ·H a molecule or ligand that has taken up a hydrogen.", "rates": {"about": "Rates are by transition-state theory, from each named method's energies on r²SCAN+rVV10's structures, with a value for each temperature. The spread is the range of the methods' logarithms. rev-vdW-DF2 and optB88-vdW are close kin, so their agreement shows little. Gases are ideal, with their translation, rigid rotation, symmetry number and spin. Calculated vibrations are r²SCAN+rVV10's harmonic ones, of the whole molecule and of the surface's light atoms that it engages. A small imaginary one counts as real, and any under 50 cm⁻¹ is raised to that. Estimated vibrations come from a rule of ours, which turns a gas's rigid motions into soft vibrations and is fitted to calculated ones, so their prefactors are only typical ones. On 919 calculated states, most of them outside that fit, it misses the free energy's thermal part by 12% on average (about 13-fold in a rate at 280 °C), and by far more with bulky ligands, so it's shifted to match a like calculated state where there is one. Every site is taken to cover 0.2 nm², to match the calculated one, to ignore its neighbours and to trap each molecule that strikes it while it's empty. Desorption follows from that by detailed balance. “At once” marks a constant over kT/h, about 10¹³ s⁻¹, where this theory fails and no spread is given. A reaction's rate is how fast an unreacted site is converted for good, if that were its only reaction. A product can fall back until its by-product leaves, or until a further step uses it up, which is assumed to take a second. Only the time that a site spends unreacted is counted, so a rate can exceed that step's. A reaction with no barrier, whose product lies below the bound molecule, is taken straight from the gas, with no wait as that molecule, so its rate is an upper limit. An H atom that splits off an arriving molecule on a metal is assumed not to return. The rate includes the wait for a molecule, so it can't exceed the collisions, and methods that all reach that limit may still differ on the barrier. Tunnelling, other conformers and a weakly bound molecule's free gliding are left out, so the spread isn't the whole error. These are single steps on an ideal face, and not rates of growth.", "celsius": [250, 400, 550], "pressures_Pa": {"precursor": 10, "co-reactant": 100}}, "surfaces": {"Mo(110)": {"is": "bare Mo(110)", "work_function_eV": {"r²SCAN+rVV10": 4.74}}, "ZnO": {"is": "hydroxylated wurtzite ZnO(0001), with 5.6 bridging OH per nm²", "note": "The slab is undoped, so the field of the crystal's spontaneous polarisation isn't screened by carriers.", "slab's_band_edges_from_the_vacuum_eV": {"r²SCAN+rVV10": {"highest_filled": -4.23, "lowest_empty": -2.67}, "HSE06-D3(BJ)": {"highest_filled": -4.99, "lowest_empty": -2.13}}}}, "precursor_on_the_clean_surfaces": {"Mo(110)": {"cell": "1.12 nm², 64 atoms before the gas, 3×3 k-points and 570 eV", "whole_molecule": {"held_by": "4 bonds between its F and the face's Mo and 2 bonds between its Mo and the face's Mo", "shortest_distances_Å": {"its F to the face's Mo": 2.07, "its Mo to the face's Mo": 3.21}, "its_most_stretched_bond": "Mo–F, by 13%", "bader_charge_of_the_bound_molecule_e": -1.64, "binding_energy_eV": {"r²SCAN+rVV10": -3.39, "rev-vdW-DF2": -2.59, "optB88-vdW": -2.79, "spread": "0.80 eV (24%)"}, "vibrations": "calculated", "desorption": {"log10_prefactor_per_second_at_400_C": 15.7, "log10_rate_constant_per_second": {"r²SCAN+rVV10": [-15.9, -8.8, -4.3], "rev-vdW-DF2": [-8.1, -2.8, 0.6], "optB88-vdW": [-10.0, -4.3, -0.7], "spread": [7.8, 6.0, 4.9]}}}, "fastest_reaction_by_r²SCAN+rVV10_at_400_C": {"equation": "MoF₆ → MoF₄* + F* + F*", "doubts": ["Some of these results are doubtful; see the notes after them."], "sort": "a reaction in which its Mo–F bond parts", "bader_charge_of_the_gas's_atoms_at_its_end_e": -3.02, "reaction_energy_eV": {"r²SCAN+rVV10": -6.16, "rev-vdW-DF2": -5.26, "optB88-vdW": -5.4, "spread": "0.90 eV (15%)"}, "vibrations": "calculated", "notes_on_the_results": {"doubts": ["No barrier was found on the path to its product, so its rate is an upper limit.", "Its reaction energy is that of a lower form of the product, to which no way was calculated."]}}, "other_reactions": [{"equation": "MoF₆ → MoF₄* + F* + F*, in which further bonds part too", "doubts": ["Some of these results are doubtful; see the notes after them."], "r²SCAN+rVV10": {"top_eV": -3.38, "reaction_energy_eV": -6.08}, "notes_on_the_results": {"doubts": ["Bonds other than its own changed too, and the energies include that.", "Its reaction energy is that of a lower form of the product, to which no way was calculated."]}}]}, "ZnO": {"cell": "1.08 nm², 114 atoms before the gas, 1×1 k-points and 570 eV", "doubts": ["Some of these results are doubtful; see the notes after them."], "whole_molecule": {"held_by": "1 bond between its Mo and the face's O, 2 bonds between its F and the face's Zn and 1 hydrogen bond between its F and the face's H", "shortest_distances_Å": {"its Mo to the face's O": 1.74, "its F to the face's Zn": 2.04, "its F to the face's H": 1.67}, "its_most_stretched_bond": "Mo–F, by 17%", "bader_charge_of_the_bound_molecule_e": -0.79, "binding_energy_eV": {"r²SCAN+rVV10": -3.33, "rev-vdW-DF2": -2.82, "optB88-vdW": -3.0, "HSE06-D3(BJ)": -3.44, "ωB97M-V": -3.38, "spread": "0.62 eV (19%)"}, "vibrations": "calculated", "desorption": {"log10_prefactor_per_second_at_400_C": 17.2, "log10_rate_constant_per_second": {"r²SCAN+rVV10": [-13.4, -6.6, -2.3], "rev-vdW-DF2": [-8.6, -2.8, 0.8], "optB88-vdW": [-10.3, -0.3], "HSE06-D3(BJ)": [-14.5, -7.4, -2.9], "ωB97M-V": [-13.9, -7.0, -2.6]}}}, "fastest_reaction_by_r²SCAN+rVV10_at_400_C": {"equation": "O–H* + MoF₆ → O–MoF₅* + HF, with that O pulled off the face in the product's settled form", "doubts": ["Some of these results are doubtful; see the notes after them."], "sort": "exchange of its F with the face's O–H", "lengths_at_its_top_Å": {"O–H, parting": 2.51, "H–F, forming": 0.93, "Mo–O, forming": 1.72}, "barrier_eV": {"r²SCAN+rVV10": 1.05, "rev-vdW-DF2": 0.99, "optB88-vdW": 0.95, "HSE06-D3(BJ)": 1.03, "spread": "0.10 eV (10%)"}, "top_eV": {"r²SCAN+rVV10": -2.28, "rev-vdW-DF2": -1.83, "optB88-vdW": -2.05, "HSE06-D3(BJ)": -2.4, "spread": "0.57 eV (25%)"}, "reaction_energy_with_the_by_product_in_the_gas_eV": {"r²SCAN+rVV10": -2.01, "rev-vdW-DF2": -1.72, "optB88-vdW": -1.86, "HSE06-D3(BJ)": -2.31, "spread": "0.59 eV (29%)"}, "the_same_with_the_product_settled_to_a_lower_form_which_the_rates_do_not_use_eV": {"r²SCAN+rVV10": -2.25, "rev-vdW-DF2": -1.95, "optB88-vdW": -2.09, "HSE06-D3(BJ)": -2.66, "spread": "0.71 eV (32%)"}, "desorption_barrier_of_the_by_product_eV": {"r²SCAN+rVV10": 0.61, "rev-vdW-DF2": 0.54, "optB88-vdW": 0.57, "HSE06-D3(BJ)": 0.51, "spread": "0.10 eV (16%)"}, "vibrations": "calculated", "log10_prefactor_per_second_at_400_C": 15.9, "notes_on_the_results": {"doubts": ["Its saddle is very loose, or another motion's."]}}, "other_reactions": [{"equation": "MoF₆ → MoF₅* + F*", "r²SCAN+rVV10": {"top_eV": -3.1, "reaction_energy_eV": -3.52}, "notes_on_the_results": {"doubts": ["At 400 °C its product mostly falls back."]}}], "notes_on_the_results": {"doubts": ["The face has rearranged under the bound molecule, in that 5 of its Zn–O and 1 of its O–H bonds parted. The binding includes that, and no barrier to it was searched for."]}}}, "co_reactant_on_the_clean_surface": {"Mo(110)": {"cell": "1.12 nm², 64 atoms before the gas, 3×3 k-points and 510 eV", "whole_molecule": {"held_by": "2 bonds between its H and the face's Mo", "shortest_distances_Å": {"its H to the face's Mo": 1.88}, "its_most_stretched_bond": "H–H, by 17%", "bader_charge_of_the_bound_molecule_e": -0.17, "binding_energy_eV": {"r²SCAN+rVV10": -0.5, "rev-vdW-DF2": -0.4, "optB88-vdW": -0.35, "spread": "0.15 eV (30%)"}, "vibrations": "calculated", "desorption": {"log10_prefactor_per_second_at_400_C": 14.4, "log10_rate_constant_per_second": {"r²SCAN+rVV10": [10.2, 11.2, 11.7], "rev-vdW-DF2": [11.1, 11.9, 12.3], "optB88-vdW": [11.6, 12.3, 12.6], "spread": [1.4, 1.1, 0.9]}}}, "fastest_reaction_by_r²SCAN+rVV10_at_400_C": {"equation": "H₂ → H* + H*", "doubts": ["Some of these results are doubtful; see the notes after them."], "sort": "scission of its H–H bond", "lengths_at_its_top_Å": {"H–H, parting": 1.06}, "bader_charge_of_the_gas's_atoms_at_its_end_e": -0.98, "barrier_eV": {"r²SCAN+rVV10": 0.05, "rev-vdW-DF2": 0.07, "optB88-vdW": 0.08, "spread": "0.03 eV"}, "top_eV": {"r²SCAN+rVV10": -0.45, "rev-vdW-DF2": -0.34, "optB88-vdW": -0.27, "spread": "0.18 eV (40%)"}, "reaction_energy_eV": {"r²SCAN+rVV10": -1.62, "rev-vdW-DF2": -1.41, "optB88-vdW": -1.33, "spread": "0.29 eV (18%)"}, "vibrations": "calculated", "log10_prefactor_per_second_at_400_C": 13.0, "notes_on_the_results": {"doubts": ["By r²SCAN+rVV10 at 400 °C its H could return within a second, so its rate holds only if that H is carried off."]}}, "log10_rate_of_the_fastest_reaction_per_site_per_second": {"r²SCAN+rVV10": [6.2, 6.2, 6.1], "rev-vdW-DF2": [6.2, 6.1, 6.0], "optB88-vdW": [6.2, 6.0, 5.9], "spread": [0.0, 0.2, 0.2]}}}, "comparison": {"about": "These are calculated steps on ideal slabs, and no forecast of whether or where a film grows, even where the methods agree. A rule that we built on such steps called 22 of 50 published cases of selective deposition rightly (44%), where always saying “no selectivity” gets 25. What follows comes from the same states as the rates above. The precursor's uptake is how often an empty site gains it for at least a second. Where the bound molecule stays that long, every collision is assumed to count, less any that a calculated saddle before that state turns back. Otherwise it's the collisions times the chance of its likeliest reaction that leaves its central atom there. It has a range where a product can fall back or carry that atom off, or where the whole molecule, if it ignored its neighbours, would fill most sites but leaves within a second, as the further step that uses that state up takes a second or no time. Where r²SCAN+rVV10 has a by-product leave within that second, its calculated exit is the further step, and gives no range.", "log10_of_the_precursor's_uptake_on_Mo(110)_over_that_on_ZnO": {"r²SCAN+rVV10": [0.0, 0.0, 0.0], "rev-vdW-DF2": [0.0, 0.0, 0.0], "optB88-vdW": [0.0, 0.0, 0.0], "spread": [0.0, 0.0, 0.0]}, "at_400_C": "By r²SCAN+rVV10, on Mo(110) the precursor binds by 3.4 eV and stays, and is assumed to be taken up at every collision, which is an upper limit, as any barrier on its way in is left out. On ZnO the precursor binds by 3.3 eV and stays, and is assumed to be taken up at every collision, which is an upper limit, as any barrier on its way in is left out. On ZnO the face has to rearrange to reach its bound state. Its calculated uptake is within tenfold on the two by all 3 methods. It's over 1 s⁻¹ on both by all 3 methods."}, "run_times": {"about": "Measured hours of all the calculations that this pair draws on, most of which other records share. A card is a GPU.", "programs": ["dft", "dft", "PET-MAD-S 1.6.0", "simple-dftd3 1.7"], "r²SCAN+rVV10": {"core_hours": 1228.16}, "rev-vdW-DF2": {"core_hours": 42.26}, "optB88-vdW": {"core_hours": 60.62}, "HSE06-D3(BJ)": {"core_hours": 24.63}, "ωB97M-V": {"core_hours": 13.66}, "searches, and other runs": {"core_hours": 144.31, "card_hours": 0.15}}}